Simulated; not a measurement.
{"formula": "YbCd(OH)2Br2", "space_group": "P3m1", "property": "magnetic ground state among collinear orders", "method": {"name": "r²SCAN+rVV10", "program": "dft", "known_error": "On compounds of Ce, Yb and the actinides in our tests, it told rightly whether a magnet has a net moment or is an antiferromagnet in 29 of 41, and gave moments to 30 of 43 that have no magnetic order. Its competing phases and elements may have used any of our builds. Put on one zero, their energies agreed within 0.13 meV per atom in nine of ten, but about one magnetic run in fifty ended in another state."}, "notes": ["The moments are spins alone, and a site's is that within a sphere whose radius is about 0.4 of its atom's shortest bond.", "The values with spin–orbit coupling rest on a further run, with no atom moved and the spins started along c. All the others leave it out.", "r²SCAN binds trivalent Yb too weakly, by about 0.6 eV for each Yb atom beyond its usual error, and divalent YbCl₂ by 0.4, in our tests against measurement.", "r²SCAN+rVV10 can give a metal moments that are too large, or that the real one lacks, and can choose the wrong order."], "caution": "Some of these results are doubtful; see the notes after them.", "values": {"magnetic_order": "ferromagnetic", "kind_of_order_is_decided_in_this_method": false, "net_moment_μB_per_formula_unit": 0.17, "magnetisation_T": 0.015, "site_moments_μB": {"Yb": 0.17}, "spin_polarisation_at_fermi_level_percent": -88, "with_spin_orbit": {"sizes_of_spin_moments_μB": {"Yb": 0.12}, "net_spin_moment_μB_per_formula_unit": 0.12}, "without_it_on_the_same_k_points": {"sizes_of_spin_moments_μB": {"Yb": 0.18}, "net_spin_moment_μB_per_formula_unit": 0.18}, "list_of_orders": [{"order": "spins opposed in 2/3 of the Yb–Yb pairs at 3.85 Å and none at 10.35 Å", "energy_meV_per_magnetic_atom": -0.8}, {"order": "parallel spins", "energy_meV_per_magnetic_atom": 0}, {"order": "spins opposed in 2/3 of the Yb–Yb pairs at 3.85 Å and all at 10.35 Å", "energy_meV_per_magnetic_atom": 0.3}, {"order": "spins opposed in none of the Yb–Yb pairs at 3.85 Å and all at 10.35 Å", "energy_meV_per_magnetic_atom": 0.5}]}, "structure": {"cell": {"a": 3.852, "c": 10.352}, "sites": [["Yb", "1a", 0, 0, 0], ["Cd", "1b", "1/3", "2/3", 0.4886], ["O", "1c", "2/3", "1/3", 0.0622], ["O", "1c", "2/3", "1/3", 0.5482], ["H", "1c", "2/3", "1/3", 0.1561], ["H", "1c", "2/3", "1/3", 0.642], ["Br", "1a", 0, 0, 0.3004], ["Br", "1b", "1/3", "2/3", 0.8124]], "relaxed_in": "r²SCAN+rVV10", "starting_structure": "a calculated one from the Open Quantum Materials Database"}, "ground_state": {"method": "r²SCAN+rVV10", "program": "dft", "energy_above_hull_meV_per_atom": 67}, "notes_on_the_results": {"notes": ["By their coarse meshes of k-points, the list's energies can be several meV off.", "The polarisation is averaged over about 0.1 eV, and is negative since it favours the minority spin.", "The magnetic order is undecided, since the lowest states are too close to rank with confidence. The values are for one of them.", "No state is clearly lower than this one, of those found from nine collinear starts. The list's distances and energies, per Yb, are from rougher runs with fewer k-points, on the structure relaxed from parallel spins. With the full k-points, and relaxed only where that promised a gain, the best other state lies 0.2 meV per Yb lower. That is so slight that parallel spins are shown by convention. The list leaves out the state without moments, which lies at +10.1.", "r²SCAN puts ytterbium's filled 4f states too high, which often closes a gap, and then makes its magnetic order and spin polarisation unreliable. In that functional the crystal's electrons nearly fill whole bands, so the real one may well be a semiconductor.", "Spin–orbit coupling takes the ground state's density of states at the Fermi level from 0.40 to 0.64 per eV per atom. So large a change may come from a sharp peak, and is then unreliable.", "Its moment on Yb probably comes from its 4f states lying too high, since divalent Yb has none."]}}